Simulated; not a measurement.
{"formula": "K2SrVB5O12", "space_group": "P2_1", "property": "Bader charges", "method": {"name": "r²SCAN, with Bader's analysis of the density", "program": "our DFT code", "known_error": "In our tests on over 100 crystals, our DFT code's and VASP's mean charges of an element differed by 0.01 e in the median, and by about 0.3 e at most, in perchlorates, where our DFT code's match a calculation with all the electrons."}, "notes": ["Sites are numbered by element in the order of the structure's list, and are given only where an element's atoms differ by 0.05 e or more.", "A Bader charge is not an oxidation state: in a salt it's usually smaller, and in an alloy it also counts how the atoms share the space.", "Our own script averages the atoms' charges, and gives any maximum of the density on a bond between two like atoms of a non-metal or metalloid to those atoms.", "The remaining notes are on the crystal's structure and ground state.", "In a chromate or an alkali metal's vanadate, the gap in r²SCAN can be too wide, as four were by 15 to 23% in our tests."], "values": {"mean_charges_e": {"K": 0.88, "Sr": 1.68, "V": 2.23, "B": 2.43, "O": -1.49}, "charges_of_unlike_sites_e": {"O1": -1.63, "O2": -1.63, "O3": -1.04, "O4": -1.64, "O5": -1.63, "O6": -1.08, "O7": -1.64, "O8": -1.64, "O9": -1.64, "O10": -1.15, "O11": -1.64, "O12": -1.47}, "mean_basin_volumes_Å3": {"K": 20.4, "Sr": 16.8, "V": 7.9, "B": 1.4, "O": 16.5}}, "structure": {"cell": {"a": 6.633, "b": 8.405, "c": 9.981, "beta": 99.67}, "sites": [["K", "2a", 0.0976, 0, 0.4045], ["K", "2a", 0.1678, 0.5898, 0.2522], ["Sr", "2a", 0.432, 0.4666, 0.9724], ["V", "2a", 0.3382, 0.2579, 0.6934], ["B", "2a", 0.0209, 0.7773, 0.9065], ["B", "2a", 0.1222, 0.013, 0.072], ["B", "2a", 0.2787, 0.7741, 0.7425], ["B", "2a", 0.3393, 0.2239, 0.2], ["B", "2a", 0.4788, 0.7621, 0.5623], ["O", "2a", 0.0456, 0.6087, 0.9575], ["O", "2a", 0.0918, 0.7908, 0.7757], ["O", "2a", 0.127, 0.1644, 0.6251], ["O", "2a", 0.1469, 0.8724, 0.0102], ["O", "2a", 0.1945, 0.3242, 0.1137], ["O", "2a", 0.2724, 0.4427, 0.7303], ["O", "2a", 0.2886, 0.0559, 0.1678], ["O", "2a", 0.2921, 0.7818, 0.6051], ["O", "2a", 0.3454, 0.2511, 0.3463], ["O", "2a", 0.4509, 0.1742, 0.8426], ["O", "2a", 0.4542, 0.7552, 0.8373], ["O", "2a", 0.4737, 0.7583, 0.425]], "relaxed_in": "r²SCAN", "starting_structure": "a measured one from the Crystallography Open Database"}, "ground_state": {"method": "r²SCAN", "program": "our DFT code", "energy_above_hull_meV_per_atom": 0, "magnetic_order": "none"}, "run_times": {"this_property": ["Our DFT code, r²SCAN single point with Bader charges (42 atoms, 72 k-points): 50 s on 16 vCPUs (AMD EPYC)."]}}